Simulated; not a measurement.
{"formula": "La2SiO4Se", "space_group": "Pbcm", "property": "self-trapping of a carrier as a small polaron", "of": {"carrier": "electron"}, "method": {"name": "r²SCAN supercell at one k-point, searched from several distortions in PBEsol, with the carrier's self-interaction avoided by taking its energy from an orbital of the distorted, neutral cell and its forces from a run with a twentieth of it, and corrected for the cell's size", "program": "VASP 6.6.1, with our DFT code for the permittivities, and pydefect 0.10.1 for the correction", "known_error": "In 34 cases in oxides and halides, of which only three were free holes, it agreed with measurement on whether a carrier traps itself."}, "notes": ["The remaining notes are on the crystal's structure and ground state.", "The gap in r²SCAN is typically 20 to 30% too narrow, by our tests."], "caution": "Some of these results are doubtful; see the notes after them.", "structure": {"cell": {"a": 6.303, "b": 7.346, "c": 11.221}, "sites": [["La", "4c", 0.1067, 0.25, 0], ["La", "4d", 0.3754, 0.5381, 0.25], ["Si", "4c", 0.6114, 0.25, 0], ["O", "8e", 0.2341, 0.5789, 0.0325], ["O", "8e", 0.4529, 0.2313, 0.6154], ["Se", "4d", 0.0803, 0.8989, 0.25]], "relaxed_in": "r²SCAN", "starting_structure": "a calculated one from the Materials Project"}, "values": {"trapping_energy_eV": null}, "ground_state": {"method": "r²SCAN", "program": "our DFT code", "energy_above_hull_meV_per_atom": 0, "magnetic_order": "none"}, "notes_on_the_results": {"notes": ["The supercell has 64 atoms, and its images lie 9.7 Å apart. In that cell, at one mean-value k-point, away from Γ, VASP relaxed three starting distortions with PBEsol, and then with r²SCAN the lowest that stayed localised. In r²SCAN, at that k-point, the undistorted cell's lowest empty orbital is 97% on La, counting only what lies within spheres about the atoms, which would miss much of it if it is s-like. The electron's level is the energy of the lowest empty orbital of the distorted, neutral cell.", "Self-trapping energy: not settled, since the electron is bound by 0.46 eV on La, whose empty 4f levels r²SCAN puts too low, so neither the site nor the energy can be trusted.", "In the lowest state whose relaxation finished in r²SCAN, the electron traps itself and gains 0.46 eV over a free one at the conduction-band bottom, and its level lies 1.18 eV below that edge. These numbers, and the structure below, are only for information and may be wrong.", "The carrier is shared by two La, which close from 3.90 to 3.64 Å and hold 49% and 43% of its orbital.", "These energies already include pydefect's correction for the cell's small size, mostly for the ions' polarisation beyond it. It lowers the electron's energy by 0.31 eV and deepens its level by 0.61 eV, but those parts depend on the supercell. The correction uses a high-frequency permittivity of 4.8 to 4.9 by axis, and a static permittivity of 16 to 32 by axis."]}, "run_times": {"this_property": ["Our DFT code, r²SCAN single point (32 atoms, 16 k-points): 63 s on 4 vCPUs (AMD EPYC 7R43).", "Our DFT code, r²SCAN DFPT Γ-point phonons, permittivity and Born charges with their ground state (32 atoms, 36 k-points, further k-points of its own for the field's response): 3.6 min on 16 vCPUs (AMD EPYC).", "pydefect, finite-size charge corrections, 4 runs: 4 to 10 s each on 4 vCPUs (AMD EPYC), summing to 26 s."]}}